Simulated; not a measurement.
{"formula": "HfZr3Ge2C2", "space_group": "P3m1", "property": "optical response and colour of a metal", "method": {"name": "r²SCAN", "program": "dft", "known_error": "In our tests on 21 metals, its reflectance near 633 nm missed the measured one by 4 percentage points in the median, but by 19 to 28 in copper, TiN and AuAl₂, and in an earlier test by 38 in VN."}, "notes": ["The spectrum is that of independent particles, without local fields or spin–orbit coupling. The free electrons' damping isn't calculated, but taken as 0.1 eV. The transitions between bands are smeared by 0.1 eV, and their lifetimes, which would smooth peaks and dips, are left out.", "A reflectance is a flat surface's at normal incidence, and the colour is that of its mirror reflection in daylight. They and ε are means over polarisations. The film is free-standing and has that mean ε, and the sunlight is AM1.5G. The sphere is far smaller than the wavelength, and a value for a range is a mean over photon energy.", "The lowest plasmon is taken as the first energy at which ε₁ rises through zero with an ε₂ under 2, or under 5 if that zero is sharp. The strongest peak of energy loss can lie far higher. Over 8 eV ε₁ often grazes zero, so the plasmon can be many eV wide, and another zero could have counted. Its energy hasn't been tested against measurement."], "values": {"unscreened_plasma_energy_of_free_electrons_eV": 4.54, "least_unscreened_plasma_energy_over_polarisations_eV": 3.57, "polarisation_of_plasmon_and_onset": "across c", "lowest_plasmon_eV": 18.95, "interband_onset_eV": null, "reflectance_percent": {"450 nm": 51, "550 nm": 52, "633 nm": 51, "650 nm": 51}, "permittivity_at_633_nm": {"ε1": 3.5, "ε2": 21}, "interband_ε2": {"0.5 eV": 37, "0.75 eV": 22, "1 eV": 19, "1.25 eV": 18, "1.5 eV": 19, "2 eV": 20, "3 eV": 13, "5 eV": 9.0}, "colour_CIELAB": {"L*": 77, "a*": 0, "b*": 1, "C*": 1}, "sunlight_absorbed_by_an_opaque_piece_percent": 46, "daylight_through_a_10_nm_film_percent": 23, "width_of_hyperbolic_range_eV": 0.0, "absorption_of_a_small_sphere_in_water_um2_per_um3": {"400 to 700 nm": 14, "700 to 1350 nm": 6.4}, "mean_interband_ε2_from_800_to_2500_nm": 21}, "structure": {"cell": {"a": 3.33, "c": 13.643}, "sites": [["Hf", "1a", 0, 0, 0], ["Zr", "1a", 0, 0, 0.3122], ["Zr", "1b", "1/3", "2/3", 0.4992], ["Zr", "1b", "1/3", "2/3", 0.8152], ["Ge", "1a", 0, 0, 0.6574], ["Ge", "1b", "1/3", "2/3", 0.1548], ["C", "1c", "2/3", "1/3", 0.4055], ["C", "1c", "2/3", "1/3", 0.9108]], "relaxed_in": "r²SCAN", "starting_structure": "a calculated one from the Open Quantum Materials Database"}, "ground_state": {"method": "r²SCAN", "program": "dft", "energy_above_hull_meV_per_atom": 64, "magnetic_order": "none"}, "notes_on_the_results": {"notes": ["The free electrons' plasma energy is 4.54 eV (5.0 across c and 3.6 along c). The plasmon is given for light polarised across c, where the crystal conducts best. That polarisation's ε₁ first rises through zero at 1.22 eV, but with an ε₂ of 24 that is too damped to count as a plasmon. The lowest zero that is sharp, or has little loss, is the plasmon at 18.95 eV.", "Up to 8 eV, the mean ε₂ of the transitions between bands has a local peak of 9.8 at 6.0 eV. For light polarised across c, the ε₂ of the transitions between bands is already over 1 at 0.3 eV, the lowest energy that is looked at, so no onset is given. A clear window, in which it stays under 1 just above the plasmon, is looked for only where the plasmon lies under 5 eV.", "At 633 nm, by axis, ε is 0.68 + 24i across c and 9.1 + 14i along c. Depending on the polarisation, it reflects 56% across c and 42% along c, a contrast of 14 points.", "The absorption of a small sphere of it in water has no strong, clear peak between 0.5 and 5 eV, but rises to 52 μm² per μm³ by 5 eV. The sphere's plasmon needs ε₁ near −3.5 and a small ε₂.", "From 2.04 eV to 6.09 eV, ε₁ is negative for one polarisation and positive for another, and that is the widest of several such stretches. But to count as hyperbolic it has to be larger in size than ε₂ in both, and no such range is 0.05 eV wide. Within that stretch it comes nearest at 2.76 eV, where ε is −3.7 + 15i across c and 6.0 + 15i along c."]}, "run_times": {"this_property": ["r²SCAN single point with independent-particle optics (8 atoms, 676 k-points, 110 bands, k·p interpolation between the k-points): 1.7 min on 4 vCPUs (AMD EPYC)."]}}